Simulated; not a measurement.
{"formula": "Ti10Ga3As3", "space_group": "P-62m", "property": "electric field gradients and quadrupole couplings", "method": {"name": "r²SCAN", "program": "dft", "known_error": "In our tests on 74 crystals, 83 quadrupole couplings of various elements lay typically 10% from the measured ones, and within 25% four times in five, though small ones can be far off."}, "notes": ["The gradients are for atoms at rest. Vzz is the tensor's principal value of largest size. A coupling is the size of eQVzz/h, for the isotope's tabulated quadrupole moment Q (Stone, IAEA, INDC(NDS)-0833, 2021). A site's number counts its element's sites in the structure's order."], "caution": "Some of these results are doubtful; see the notes after them.", "structure": {"cell": {"a": 7.546, "c": 5.187}, "sites": [["Ti", "3f", 0.2508, 0, 0], ["Ti", "3g", 0.7501, 0, 0.5], ["Ti", "4h", "1/3", "2/3", 0.2499], ["Ga", "3f", 0.6112, 0, 0], ["As", "3g", 0.3894, 0, 0.5]], "relaxed_in": "r²SCAN", "starting_structure": "a calculated one, made by putting other elements into a structure from the Materials Project or the Crystallography Open Database and relaxing it with the learned potential PET-OMat"}, "values": {"sites": {"Ti1": {"Vzz_1e21_V_per_m2": -5.22, "asymmetry": 0.44, "isotope": "49Ti", "quadrupole_coupling_size_MHz": 31.2, "highest_NQR_line_MHz": 6.55}, "Ti2": {"Vzz_1e21_V_per_m2": 2.64, "asymmetry": 0.66, "isotope": "49Ti", "quadrupole_coupling_size_MHz": 15.8, "highest_NQR_line_MHz": 3.23}, "Ti3": {"Vzz_1e21_V_per_m2": -1.34, "asymmetry": 0.0, "isotope": "49Ti", "quadrupole_coupling_size_MHz": 8.01, "highest_NQR_line_MHz": 1.72}, "Ga": {"Vzz_1e21_V_per_m2": 6.59, "asymmetry": 0.66, "isotope": "69Ga", "quadrupole_coupling_size_MHz": 27.2, "highest_NQR_line_MHz": 14.6}, "As": {"Vzz_1e21_V_per_m2": 6.97, "asymmetry": 0.79, "Vzz_axis": "along c", "isotope": "75As", "quadrupole_coupling_size_MHz": 52.4, "highest_NQR_line_MHz": 28.8}}}, "ground_state": {"method": "r²SCAN", "program": "dft", "energy_above_hull_meV_per_atom": 2, "magnetic_order": "none"}, "notes_on_the_results": {"notes": ["By Löwdin's projections, As's p orbital along the axis of Vzz holds 1.24 electrons, and the two across it 1.33 each on average. These counts move charge from anions to cations, so they compare only between sites with like neighbours, and to about 0.03 electron. In our tests an imbalance of under 0.2 electron followed the gradient poorly.", "At Ti1, Ti2, Ti3 and Ga, a coarser mesh of k-points may change the gradient by up to a quarter, or by 0.04 × 10²¹ V/m² where it is small."]}, "run_times": {"this_property": ["r²SCAN single point with electric field gradients (16 atoms, 972 k-points): 32 s on 16 vCPUs (AMD EPYC).", "r²SCAN single point with electric field gradients (16 atoms, 490 k-points): 54 s on 4 vCPUs (AMD EPYC).", "r²SCAN single point (16 atoms, 490 k-points): 82 s on 4 vCPUs (AMD EPYC).", "Together these used 18 vCPU-minutes."]}}